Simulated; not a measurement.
{"formula": "LiGe3SbTe5", "space_group": "R3m", "property": "refractive index and optical absorption", "method": {"name": "r²SCAN+rVV10 by independent particles, moved to HSE06's gap, without excitons, local fields, phonons or spin–orbit coupling", "program": "dft", "known_error": "In our tests on 54 crystals with direct gaps over 1.2 eV, it missed the refractive index measured below the gap by 3% on average, while Abbe numbers were about a quarter too high, and absorption near the edge was often only half the measured."}, "notes": ["If p, d or f levels of Sb and Te form a band edge, spin–orbit coupling mixes them, which can brighten a weak or forbidden transition, though not one that parity forbids, and can shrink the spread between polarisations.", "The onsets share the error of HSE06's gap. In our tests on 150 semiconductors to which it gave 1 to 4 eV, HSE06 missed the measured gap by 0.3 eV on average, and was up to about 1 eV too narrow in ionic ones.", "Coordinates of k are in the reciprocal axes of the conventional cell.", "The remaining notes are on the crystal's structure and ground state.", "Without spin–orbit coupling, a narrow gap in r²SCAN+rVV10 of a compound of Sb, Te, Hg or Tl can be too wide as well as too narrow.", "With spin–orbit coupling a gap in r²SCAN+rVV10 is usually too narrow, so it needn't be nearer the real one than the gap without."], "caution": "Some of these results are doubtful; see the notes after them.", "values": {"refractive_index_at_long_wavelengths": 5.47, "electronic_permittivity": 29.9, "refractive_index_at_589_nm": 6.26, "refractive_index_at_589_nm_by_polarisation": {"across c": 5.57, "along c": 7.63}, "birefringence_at_long_wavelengths": 0.517, "birefringence_at_589_nm": 2.06, "abbe_number": null, "onset_of_direct_absorption_at_1_per_μm_eV": 1.07, "onset_above_band_gap_eV": 0.05, "onset_of_direct_absorption_at_10_per_μm_eV": 1.27, "direct_absorption_at_589_nm_per_μm": 110, "efficiency_of_an_ideal_solar_cell_0.5_μm_thick_by_direct_absorption_percent": 29.9}, "structure": {"cell": {"a": 4.221, "c": 53.179}, "sites": [["Li", "3a", 0, 0, 0], ["Ge", "3a", 0, 0, 0.1959], ["Ge", "3a", 0, 0, 0.397], ["Ge", "3a", 0, 0, 0.7962], ["Sb", "3a", 0, 0, 0.6009], ["Te", "3a", 0, 0, 0.1018], ["Te", "3a", 0, 0, 0.3032], ["Te", "3a", 0, 0, 0.5013], ["Te", "3a", 0, 0, 0.7025], ["Te", "3a", 0, 0, 0.9003]], "relaxed_in": "r²SCAN+rVV10", "starting_structure": "a calculated one from the Materials Project"}, "ground_state": {"method": "r²SCAN+rVV10", "program": "dft", "energy_above_hull_meV_per_atom": 33, "magnetic_order": "none"}, "notes_on_the_results": {"notes": ["Every transition is moved up by 0.22 eV, which makes the least direct gap 1.07 eV, as in HSE06. The band gap in HSE06 is 1.02 eV, and without phonons nothing is absorbed between the two.", "The transition across r²SCAN+rVV10's least direct gap, at a point near k = (0.05, 0, 1.11), is weak: its Kane energy 2|p|²/m is 0.43 eV, as a mean over polarisations (0.35 across c and 0.59 along c). The first transition at that point whose mean Kane energy is 1 eV or more lies 0.10 eV higher.", "Some polarisation reaches 1 per μm at 1.07 eV, and at 1.20 eV all of them do, a spread of 0.12 eV. By axis, it is first reached at 1.07 eV across c and 1.20 eV along c.", "Up to 8 eV, the mean ε₂, smoothed by 0.1 eV, has a peak of 62 at 1.9 eV.", "Light of 589 nm lies above the direct gap, so the index there is the real part of a complex one, which we haven't tested and which can change fast with the wavelength. The mean index doesn't rise from 656 nm to 486, where it is 7.17 and 4.37, so it has no Abbe number.", "Sunlight (AM1.5G) offers 47.1 mA/cm² above the band gap of 1.02 eV, of which a film 500 nm thick on a mirror, with no reflection at its front, absorbs 44.6 by direct transitions. With only the radiative loss of a perfect absorber with that gap, a film's efficiency would be 29.9%.", "Spin–orbit coupling, which is left out, narrows the least direct gap by 0.32 eV, and may move the onsets by as much. A solar cell's efficiency could be far from this one."]}, "run_times": {"this_property": ["HSE06 single point with band energies (10 atoms, 64 k-points, bands at 6 k-points): 1.8 min on 16 vCPUs (AMD EPYC).", "r²SCAN+rVV10 single point with independent-particle optics (10 atoms, 169 k-points, 120 bands, k·p interpolation between the k-points): 62 s on 4 vCPUs (Intel Xeon).", "r²SCAN+rVV10 single point with independent-particle optics (10 atoms, 169 k-points, 1 k-point for the optics, 16 empty bands): 69 s on 4 vCPUs (Intel Xeon).", "Together these used 37 vCPU-minutes."]}}